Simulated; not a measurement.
{"formula": "La2ONCl", "space_group": "C2/m", "property": "relaxed structure and formation energy", "method": {"name": "r²SCAN", "program": "dft", "known_error": "On oxides and halides in our tests, it missed measured formation enthalpies by 0.07 eV per atom and volumes by 1% on average. Its competing phases and elements may have used any of our builds. Put on one zero, their energies agreed within 0.13 meV per atom in nine of ten, but about one magnetic run in fifty ended in another state."}, "notes": ["A learned potential took the relaxation's first steps, and DFT finished it. No distortion of lower symmetry was looked for, except any that an order of spins or orbitals brings, so the crystal may be unstable against one.", "The hull is built from a list of measured and predicted phases of these elements, in the same method. Most of those were relaxed by a learned potential and then loosely by DFT, which in a few left the potential's cell as it was.", "A label such as La1 counts that element's sites, in the structure's order.", "Our list of phases has no other structure of this formula, so none was compared.", "The gap in r²SCAN is typically 20 to 30% too narrow, by our tests."], "structure": {"cell": {"a": 13.634, "b": 4.086, "c": 10.106, "beta": 128.63}, "sites": [["La", "4i", 0.0635, 0, 0.3103], ["La", "4i", 0.3301, 0, 0.9395], ["O", "4i", 0.4347, 0, 0.8027], ["N", "4i", 0.1361, 0, 0.9122], ["Cl", "4i", 0.3307, 0, 0.3871]], "relaxed_in": "r²SCAN", "before_relaxation": {"source": "a calculated one from the Alexandria database", "space_group": "C2/m", "cell": {"a": 13.718, "b": 4.083, "c": 10.193, "beta": 128.62}, "sites": [["La", "4i", 0.0624, 0, 0.3069], ["La", "4i", 0.3294, 0, 0.9395], ["O", "4i", 0.4366, 0, 0.8056], ["N", "4i", 0.1373, 0, 0.914], ["Cl", "4i", 0.3306, 0, 0.3912]]}}, "values": {"formation_energy_eV_per_atom": -2.687, "energy_above_hull_meV_per_atom": 32, "cohesive_energy_eV_per_atom": 6.04, "band_gap_eV": 2.6, "gap_is_direct": false, "least_direct_gap_eV": 2.7, "density_g_per_cm3": 5.18, "volume_Å3_per_atom": 21.99, "magnetic_order": "none", "dimensions_of_bonding": 3, "is_polar": false, "nearest_neighbours_Å": {"La–N": 2.2, "La–O": 2.35, "La–Cl": 3.18}, "neighbours": {"La1": "1 N at 2.20 Å, 2 O at 2.35 Å and 3 Cl (2 at 3.18 and 1 at 3.22 Å)", "La2": "3 N (2 at 2.40 and 1 at 2.48 Å), 2 O at 2.53 and 2.58 Å and 2 Cl at 3.29 Å", "O": "4 La (2 at 2.35, 1 at 2.53 and 1 at 2.58 Å)", "N": "4 La (1 at 2.20, 2 at 2.40 and 1 at 2.48 Å)", "Cl": "5 La (2 at 3.18, 1 at 3.22 and 2 at 3.29 Å)"}, "shortest_distances_of_other_pairs_Å": {"La–La": 3.67}, "lowest_mixture_of_other_formulas": [{"formula": "LaOCl", "space_group": "P4/nmm", "share_of_atoms": 0.6, "formation_energy_eV_per_atom": -3.51, "structure_is_from": "the Materials Project"}, {"formula": "LaN", "space_group": "I4mm", "share_of_atoms": 0.4, "formation_energy_eV_per_atom": -1.531, "structure_is_from": "our own calculations"}], "energy_above_that_mixture_meV_per_atom": 32}, "notes_on_the_results": {"notes": ["Through its 2 O, 1 N and 3 Cl, La1 shares edges with 9 La, and corners with 3 La (La–N/Cl–La 132 to 169°). Through its 2 O, 3 N and 2 Cl, La2 shares edges with 10 La, and corners with 3 La.", "The formation energy is relative to double hcp La, O₂ molecules, N₂ molecules and Cl₂ molecules.", "The LaN in the mixture lies 12 meV per atom below a measured form, which is in space group Fm-3m (COD 1537959).", "The relaxed crystal is itself among the listed phases, one from Alexandria.", "No moments survive from a start with parallel spins.", "The band gap is indirect, from a point near k = (0.99, 0.43, −0.49) to Γ. The least direct gap lies at a point near k = (0.54, 0.45, −0.05). Here k is in the reciprocal axes of the conventional cell."]}, "run_times": {"relaxation_and_ground_state": ["The learned potential PET-MAD, first guess at the structure, which DFT may not use (10 atoms): 14 s on 4 vCPUs (AMD EPYC).", "r²SCAN single point, 2 runs (10 atoms): 17 s (180 k-points) and 21 s (48 k-points, spin-polarised) on 4 vCPUs.", "r²SCAN relaxation (10 atoms, 48 k-points, 7 steps): 22 s on 4 vCPUs (Intel Xeon).", "r²SCAN single point with band energies, 3 runs (10 atoms, 48 k-points): from 15 s (bands at 30 k-points) to 19 s (bands at 90 k-points) on 4 vCPUs, summing to 50 s.", "Together these used 8.3 vCPU-minutes."]}}